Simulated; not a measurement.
{"property": "binding of a point defect to a dislocation", "host": "InP", "host_structure": "zinc-blende", "dislocation": "Lomer edge dislocation", "burgers_vector": "1/2⟨110⟩, 4.18 Å long", "line": "⟨110⟩", "glide_plane": "{001}", "core": "In core", "form": "5/7 ring (rings as seen along the line)", "defect": "Ti in place of In", "series": ["Substitutes for In, and its vacancy, at the Lomer edge dislocation (In core) in InP, by defect", "Ti in place of In at the dislocations of InP, by dislocation"], "definition": "The defect's energy in the perfect crystal less that at its best place found at the core, each over the same cell without it, so that a positive value means attraction. The defect is defined by the atoms added and removed, and may take any shape. The main value has the Fermi level at the middle of each method's own gap, and on each side the charge that HSE06 makes stable there, among those found. The cores' own bands keep their filling.", "cell": "A periodic cell of 560 atoms, 16.7 Å long along the line, has two straight dislocations of opposite sign. Each lies 21 Å from the nearest other, and the cell was strained to cancel its mean stress, except along the line. The two cores are chemically unlike, and can carry opposite charges, which shifts each one's electrostatic potential. One dislocation takes the defect.", "method": "Plane-wave PAW DFT in our DFT code, at 0 K, with no vibrations or spin–orbit coupling. Every run has a cutoff of 330 eV (the middle of its fade, and below the program's default for many elements) and Gaussian smearing of 0.01 eV. r²SCAN relaxed the structures, at its own lattice. The values in HSE06 and a dielectric-dependent r²SCAN hybrid (10.3% exact exchange, which is 1/ε∞ in r²SCAN) are single points on those. Each supercell's energy follows our DFT code's search for lower electronic states, magnetic ones included. The reference is a perfect supercell of 576 atoms with the same length along the line. Forces are under 0.02 eV/Å, at the k-point (¼, ¼, ¼). Charged cells have Kumagai and Oba's correction, with r²SCAN's static permittivity (a mean of 12.7), and the two cells are aligned by the potential at the atoms farthest from the cores. A charge counts only where our own test finds its carriers bound to the defect, and not spread through the cell or along a core. A carrier that only a hybrid's own relaxation would trap is missed.", "search": "At the core the learned potential PET-MAD made 54 relaxations, from unlike sites and from random leaps. At each charge of the main search another learned potential relaxed 32 starts. DFT relaxed 15 structures: the lowest of those and some sites picked for their strain or bonding, and at other charges its own lowest and some with a bond opened. The perfect crystal was searched likewise, with 4 in DFT.", "known_errors": "This kind of calculation missed its small check against measurements. In Si, r²SCAN binds neutral O 44% and neutral B 90% more strongly than measured, and neutral Au 53% more weakly, though measurements average over sites. A weaker check of sites, mostly against images of nitride alloys, passed with 9 of 10: in eight cases in GaN, AlN and diamond (four from one experiment) r²SCAN puts the solute on the observed side of the core, as its size alone would, and in GaN it picks the dislocation that gathers more Al, but not the one that gathers more Mg. Binding energies in other hosts, and the charge levels, are unchecked. In 15 repeats, a cell with 1.8 times the atoms changed r²SCAN's binding by 0.025 eV (3%) on average, and by up to 0.08 eV (20%) for a charged dopant in GaAs. In 5, a longer line changed it by 0.016 eV (1%) on average. In 29 random cases, two searches from different seeds, one twice as wide and neither with exchanges of atoms, gave main values within 0.05 eV in 25. For a vacancy and an interstitial in SiC they differed by 0.6 and 0.7 eV (19 and 66%). In 6 cases the energy at some charge differed by over 0.1 eV, so the other charges and the levels are less sure. On 67 bindings in 14 semiconductors, r²SCAN in VASP differed by 0.024 eV (2%) on average, and at most by 0.18 eV (43%), for Cu in InP. That leaves out five in which VASP ended in another spin state, and those in which it gave no value. In 58 tests of r²SCAN, PBEsol and RPBE on small cells, these settings gave forces within 0.5% of those at 600 eV with the default cores.", "doubts": ["A charged defect's binding here includes the electrostatic potential of a charged line, which depends on the distance to the other core, and in a real crystal on its screening.", "Some of these results are doubtful; see the notes after them."], "charge": {"at_the_core": 1, "in_the_perfect_crystal": 0}, "binding_energy_eV": {"r²SCAN": 1.12, "HSE06": 0.96, "dielectric-dependent r²SCAN hybrid": 1.0}, "agreement": "All find attraction. They span 0.16 eV, or 16% of their mean size.", "by_charge": {"+3": {"r²SCAN at the core": "4 P at 2.34–2.40 Å, 0.0 μB, but not stable while the clean core is neutral, so the core itself may hold these carriers", "r²SCAN in the perfect crystal": "not calculated"}, "+2": {"r²SCAN at the core": "4 P at 2.34–2.40 Å, 1.0 μB, but not stable while the clean core is neutral, so the core itself may hold these carriers", "r²SCAN in the perfect crystal": "not calculated"}, "+1": {"r²SCAN at the core": "4 P at 2.34–2.40 Å, 0.0 μB", "r²SCAN in the perfect crystal": "4 P at 2.41–2.42 Å, 0.0 μB", "binding_eV": {"r²SCAN": 0.98, "HSE06": 1.05}}, "0": {"r²SCAN at the core": "4 P at 2.42–2.56 Å, 1.0 μB, and metastable, as freeing carriers to a band gains 0.37 eV", "r²SCAN in the perfect crystal": "4 P at 2.46 Å, 1.0 μB"}, "−1": {"r²SCAN at the core": "leaves electrons in a band", "r²SCAN in the perfect crystal": "4 P at 2.49 Å, 2.0 μB, and metastable, as freeing carriers to a band gains 0.24 eV"}}, "charge_levels": {"about": "Transitions between the charges that count, in eV above the perfect crystal's valence edge, so with no shallow, hydrogen-like ones. HSE06 has only the charges that r²SCAN makes stable, or nearly so, in or near its gap, at the core or in the crystal. The core's are given only within the window in which the clean core stays neutral, as judged by the clean array's bands and by opening a bond to trap two carriers.", "r²SCAN": {"crystal's_gap": 1.03, "in_the_perfect_crystal": {"+1/0": 0.66}, "window": [0.37, 0.61], "at_the_core": "none found", "binding_eV_with_the_Fermi_level_at_the_window's_ends": [0.98, 0.98]}, "HSE06": {"crystal's_gap": 1.36, "in_the_perfect_crystal": {"+1/0": 0.59}, "window": [0.59, 0.91], "at_the_core": "none found", "binding_eV_with_the_Fermi_level_at_the_window's_ends": [1.05, 0.73]}}, "by_place": {"about": "r²SCAN's binding at each unlike place that it relaxed, with the charge 0 there and in the perfect crystal. It leaves out 2 where the defect didn't hold that charge or the other dislocation changed, which may be lower. ", "columns": ["x from the core's middle (Å)", "y", "the clean site's volume (% over the crystal's)", "nearest atoms", "binding (eV)"], "rows": [[5.2, -1.7, 0.0, "4 P at 2.42–2.56 Å", 0.23], [-9.4, -1.6, 0.7, "4 P at 2.40–2.58 Å", 0.14], [10.4, 7.4, -0.2, "4 P at 2.42–2.48 Å", 0.05, "between the dislocations"], [0.0, 4.0, 9.9, "4 P at 2.53–2.56 Å", -0.17]]}, "structures_in_r²SCAN": {"about": "Of the main states. Atoms are given in Å from the guest, with z along the line, and at the core y normal to {001}. The crystal's nearest neighbours are 2.56 Å apart. A Löwdin charge depends on its basis, and suits only a comparison of the two places.", "clean_core": {"period_ang": 4.18, "in_8.35_ang_of_line": {"rings_of_3_4_5_or_7_atoms": {"5": 4, "7": 4}, "atoms_without_their_four_usual_neighbours": {"In bonded to 1 In and 3 P": 4}}, "shortest_and_longest_bonds_ang": {"In–P": [2.47, 2.79], "In–In": [2.74, 2.74]}, "least_and_greatest_bond_angle_deg": [99, 133]}, "at_the_core": {"ang_from_the_core's_middle": 5.0, "side": "the extra half-plane's (compressed)", "clean_site's_Voronoi_volume_percent_over_the_crystal's": -9.2, "clean_site's_neighbours": {"P": 4}, "electron's_potential_energy_at_the_clean_site_over_the_far_atoms'_eV": 0.72, "nearest_atoms": "4 P at 2.34–2.40 Å", "ang_off_its_site": 0.05, "host_atoms_that_moved_over_0.3_bonds": 0, "Lowdin_charge_e": 0.95, "moment_added_to_the_cell_muB": 0.0, "charge_correction_eV": 0.06, "atoms": ["Ti 0.00 0.00 0.00", "P 1.79 1.50 0.00", "P -1.80 1.50 0.00", "P 0.00 -1.27 2.03", "P 0.00 -1.27 -2.03", "In -1.36 2.95 2.12", "In 1.36 2.96 -2.12", "In 1.36 2.96 2.12", "In -1.37 2.96 -2.12", "In 3.92 0.15 0.00", "In -3.92 0.15 0.00", "In 2.06 -2.72 2.08", "In 2.06 -2.72 -2.08", "In -2.07 -2.72 2.08", "In -2.07 -2.72 -2.08", "In 0.00 0.06 4.21", "In 0.00 0.06 -4.21"]}, "in_the_perfect_crystal": {"nearest_atoms": "4 P at 2.46 Å", "ang_off_its_site": 0.0, "host_atoms_that_moved_over_0.3_bonds": 0, "Lowdin_charge_e": 0.94, "moment_added_to_the_cell_muB": 1.0, "guest's_Hirshfeld_moment_muB": 0.85, "relaxation_volume_from_the_cell's_pressure_ang3": -6.0, "atoms": ["Ti 0.00 0.00 0.00", "P -2.32 -0.83 0.02", "P 0.01 2.46 -0.02", "P 1.14 -0.83 2.02", "P 1.16 -0.80 -2.02", "In 1.20 -3.38 -2.07", "In 3.58 0.00 2.07", "In -3.59 0.00 -2.07", "In -1.19 3.38 2.07", "In 1.20 -3.39 2.09", "In 3.60 0.00 -2.09", "In -2.41 -3.40 0.01", "In -3.60 -0.01 2.08", "In -1.20 3.40 -2.08", "In 2.40 3.40 -0.01", "In 0.00 -0.01 4.16", "In 0.01 0.00 -4.16"]}}, "notes_on_the_results": {"doubts": ["So whatever happens over about 5 Å from a core may owe more to the cell than to a lone dislocation."]}, "run_times": ["r²SCAN relaxation of the host alone in the dipole's cell, with a search for lower electronic states, in our DFT code (560 atoms): 52 s on one H200.", "a search of a defect's sites and shapes, with the learned potential PET-MAD, 2 runs (560 to 576 atoms): 225 to 232 s each on 16 vCPUs (AMD EPYC).", "r²SCAN relaxation of the defect in the dipole's cell, with a search for lower electronic states, in our DFT code, 15 runs (560 atoms): 71 to 235 s each on one H100.", "relaxations with a learned potential, and not DFT, 8 runs (560 to 576 atoms): 2 to 12 s each on one shared H100.", "r²SCAN relaxation of the host after the guest has left, in the dipole's cell, with a search for lower electronic states, in our DFT code (560 atoms): 70 s on one H100.", "HSE06 single point of the defect in the dipole's cell, with a search for lower electronic states, in our DFT code, 4 runs (560 atoms): 137 to 345 s each on one H100.", "HSE06 single point of the host alone in the dipole's cell, with a search for lower electronic states, in our DFT code (560 atoms): 99 s on one H200.", "r²SCAN relaxation of carriers that the clean core traps, in the dipole's cell, with a search for lower electronic states, in our DFT code (560 atoms): 52 s on one H200.", "HSE06 single point of carriers that the clean core traps, in the dipole's cell, with a search for lower electronic states, in our DFT code (560 atoms): 107 s on one H100.", "r²SCAN relaxation of carriers that the clean core traps, in the dipole's cell, with a search for lower electronic states, in our DFT code (560 atoms): 63 s on one H100.", "dielectric-dependent r²SCAN hybrid single point of the defect in the dipole's cell, with a search for lower electronic states, in our DFT code (560 atoms): 167 s on one H100.", "dielectric-dependent r²SCAN hybrid single point of the host alone in the dipole's cell, with a search for lower electronic states, in our DFT code (560 atoms): 132 s on one H200.", "r²SCAN relaxation of the host alone in the perfect supercell, with a search for lower electronic states, in our DFT code (576 atoms): 46 s on one H100.", "r²SCAN relaxation of the defect in the perfect supercell, with a search for lower electronic states, in our DFT code, 4 runs (576 atoms): 92 to 191 s each on one H100.", "HSE06 single point of the defect in the perfect supercell, with a search for lower electronic states, in our DFT code, 3 runs (576 atoms): 146 to 676 s each on one H100.", "HSE06 single point of the host alone in the perfect supercell, with a search for lower electronic states, in our DFT code (576 atoms): 111 s on one H200.", "dielectric-dependent r²SCAN hybrid single point of the defect in the perfect supercell, with a search for lower electronic states, in our DFT code (576 atoms): 590 s on one H100.", "dielectric-dependent r²SCAN hybrid single point of the host alone in the perfect supercell, with a search for lower electronic states, in our DFT code (576 atoms): 148 s on one H200."]}